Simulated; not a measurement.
{"formula": "LaNiC2", "space_group": "Amm2", "property": "plasma frequency and Fermi velocity", "method": {"name": "r²SCAN", "program": "The DFT code and BoltzTraP2 26.3.1", "known_error": "In our tests on 28 metals, its plasma frequencies missed the measured ones by 13% in the median and were mostly too high, most of all in the magnets Fe and FeSn, at 1.7 and 2.6 times the measured."}, "notes": ["BoltzTraP2 interpolated the bands from 576 irreducible k-points. The sums over the Fermi surface are at 300 K, without spin–orbit coupling. The plasma frequency is Drude's, unscreened. All electrons are taken to have one mean free path λ, which isn't calculated. Correlations that make electrons heavier are left out."], "structure": {"cell": {"a": 4.012, "b": 4.535, "c": 6.115}, "sites": [["La", "2a", 0, 0, 0], ["Ni", "2b", 0.5, 0, 0.3889], ["C", "4e", 0.5, 0.1495, 0.6986]], "relaxed_in": "r²SCAN", "starting_structure": "a calculated one from the Materials Project"}, "values": {"plasma_frequency_eV": 3.16, "rms_fermi_velocity_1e5_m_per_s": 3.22, "resistivity_times_mean_free_path_1e-16_ohm_m2": 16.7, "lowest_plasma_frequency_eV": 2.59, "highest_plasma_frequency_eV": 3.76, "resistivity_times_mean_free_path_along_best_axis_1e-16_ohm_m2": 12.0, "resistivity_times_mean_free_path_along_worst_axis_1e-16_ohm_m2": 24.9}, "ground_state": {"method": "r²SCAN", "program": "dft", "energy_above_hull_meV_per_atom": 0, "magnetic_order": "none"}, "notes_on_the_results": {"notes": ["The plasma frequency is 3.76 eV along a, 3.02 along b and 2.59 along c, with a root mean square of 3.16.", "The resistivity times λ is 12.0 × 10⁻¹⁶ Ω m² along a, 17.7 along b and 24.9 along c, with a harmonic mean of 16.7."]}, "run_times": {"this_property": ["r²SCAN single point with band energies, 3 runs (4 atoms, 800 k-points): from 11 s (bands at 320 k-points) to 33 s (bands at 576 k-points) on 4 vCPUs, summing to 65 s.", "BoltzTraP2, band interpolation and Boltzmann transport, 2 runs (4 atoms, 2 bands): 2 s (214 irreducible k-points) and 3 s (576 irreducible k-points) on 4 vCPUs (AMD EPYC).", "Together these used 4.7 vCPU-minutes."]}}